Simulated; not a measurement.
{"formula": "ZnSnF6", "space_group": "Fm-3m", "property": "band gap under pressure", "method": {"name": "r²SCAN, from cells of slightly less and more volume with the shape and atoms relaxed, at 0 K", "program": "dft", "known_error": "In our tests of r²SCAN on nine mostly stiff crystals without moments, the gap's dE/d ln V was on average 1.0 eV from the measured one and its dE/dP 7 meV per GPa, though a soft crystal's error per GPa can be many times that."}, "notes": ["The slopes leave out spin–orbit coupling, which can change them.", "The remaining notes are on the crystal's structure and ground state.", "The gap of a halide in r²SCAN is typically 25 to 35% too narrow, by our tests."], "caution": "Some of these results are doubtful; see the notes after them.", "structure": {"cell": {"a": 7.951}, "sites": [["Zn", "4a", 0, 0, 0], ["Sn", "4b", 0.5, 0.5, 0.5], ["F", "24e", 0.2526, 0, 0]], "relaxed_in": "r²SCAN", "starting_structure": "a calculated one from the Open Quantum Materials Database"}, "values": {"gap_slope_with_pressure_meV_per_GPa": 7.3, "gap_slope_with_log_volume_eV": -0.67, "least_direct_gap_slope_with_log_volume_eV": -0.67, "hydrostatic_bulk_modulus_GPa": 91.7}, "ground_state": {"method": "r²SCAN", "program": "dft", "energy_above_hull_meV_per_atom": 22, "band_gap_eV": 4.38, "band_gap_with_spin_orbit_eV": 4.37, "magnetic_order": "none"}, "notes_on_the_results": {"notes": ["With 2% less and more volume (steps of 0.02 in ln V), and the shape and atoms relaxed, the pressure changes by +1.93 and −1.74 GPa, which is a bulk modulus of 91.7 GPa.", "The r²SCAN gap changes by +15 meV when squeezed and by −12 meV when stretched, so dE/d ln V is −0.67 eV and dE/dP is 7.3 meV per GPa.", "The gap stays direct, so the least direct gap has nearly the same slope.", "A slope of under 1 eV in the volume is within the method's error, so even its sign is unsure.", "The remaining notes are on the crystal's structure and ground state.", "The crystal lies 22 meV per atom above another structure of this formula, one from the Materials Project in space group R-3."]}, "run_times": {"this_property": ["r²SCAN relaxation in a fixed cell, 3 runs (8 atoms, 7×7×7 k-mesh): from 7 s (1 step) to 8 s (3 steps) on 4 vCPUs (AMD EPYC), summing to 23 s.", "r²SCAN single point with band energies, 3 runs (8 atoms, 4×4×4 k-mesh): from 6 s (bands at 20 k-points) to 7 s (bands at 22 k-points) on 4 vCPUs (AMD EPYC), summing to 19 s.", "Together these used 2.8 vCPU-minutes."]}}